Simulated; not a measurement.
{"formula": "Y2AuO2", "space_group": "I4/mmm", "property": "electric field gradients and quadrupole couplings", "method": {"name": "r²SCAN", "program": "dft", "known_error": "These runs use's own PAW data, which differ from the ground state's."}, "notes": ["The gradients are for atoms at rest. Vzz is the tensor's principal value of largest size. A coupling is the size of eQVzz/h, for the isotope's tabulated quadrupole moment Q (Stone, IAEA, INDC(NDS)-0833, 2021).", "Spin–orbit coupling is left out, which can move the gradients at and beside Au. In our tests it moved some heavy elements' by next to nothing, and Bi's in Bi₂Se₃ by over half."], "caution": "Some of these results are doubtful; see the notes after them.", "structure": {"cell": {"a": 3.865, "c": 11.898}, "sites": [["Y", "4e", 0, 0, 0.3425], ["Au", "2a", 0, 0, 0], ["O", "4d", 0, 0.5, 0.25]], "relaxed_in": "r²SCAN", "starting_structure": "a calculated one from the Alexandria database"}, "values": {"sites": {"Y": {"Vzz_1e21_V_per_m2": 2.84, "asymmetry": 0.0}, "Au": {"Vzz_1e21_V_per_m2": 36.0, "asymmetry": 0.0, "Vzz_axis": "along c", "isotope": "197Au", "quadrupole_coupling_size_MHz": 476, "highest_NQR_line_MHz": 238}, "O": {"Vzz_1e21_V_per_m2": 1.16, "asymmetry": 0.0, "isotope": "17O", "quadrupole_coupling_size_MHz": 0.717, "highest_NQR_line_MHz": 0.215}}}, "ground_state": {"method": "r²SCAN", "program": "dft", "energy_above_hull_meV_per_atom": 49, "magnetic_order": "none"}, "notes_on_the_results": {"notes": ["By Löwdin's projections in the DFT code, Au's d orbitals hold 9.74 electrons, and dxy + dx²−y² − (dxz + dyz)/2 − dz² is −0.02, with z along the axis of Vzz. These counts move charge from anions to cations, so they compare only between sites with like neighbours, and to about 0.03 electron. A positive imbalance makes Vzz more positive, but uneven p orbitals, which aren't counted, often outweigh it.", "The gradient at Au is less sure than the known error says. Those of linear gold(I) were 11 to 38% too small, and those of square-planar gold(III) up to 1.9 mm/s off, most of all where the measured one is near zero.", "At Y and O, a coarser mesh of k-points may change the gradient by up to a quarter, or by 0.04 × 10²¹ V/m² where it is small."]}, "run_times": {"this_property": ["r²SCAN single point with electric field gradients (5 atoms, 4,608 k-points): 37 s on 4 vCPUs (Intel Xeon).", "r²SCAN single point with electric field gradients on a coarser k-mesh as a check (5 atoms, 2,304 k-points): 12 s on 4 vCPUs (Intel Xeon).", "r²SCAN single point (5 atoms, 972 k-points): 9 s on 4 vCPUs (AMD EPYC).", "Together these used 3.9 vCPU-minutes."]}}